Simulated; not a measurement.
{"formula": "Sc4Ag", "space_group": "C2/m", "property": "a calculation that gave no result", "of": {"calculation": "magnetocrystalline anisotropy", "settings": {"functional": "r2SCAN", "self-consistent": false}}, "method": {"name": "magnetocrystalline anisotropy, for the crystal as relaxed in r²SCAN", "program": "dft"}, "caution": "The crystal's structure or ground state is in some doubt; see the notes after the results.", "structure": {"cell": {"a": 11.308, "b": 3.425, "c": 7.711, "beta": 129.24}, "sites": [["Sc", "4i", 0.2395, 0, 0.8215], ["Sc", "4i", 0.4338, 0, 0.6362], ["Ag", "2a", 0, 0, 0]], "relaxed_in": "r²SCAN", "starting_structure": "a calculated one from the Alexandria database"}, "ground_state": {"method": "r²SCAN", "program": "dft", "energy_above_hull_meV_per_atom": 65, "magnetic_order": "ferromagnetic", "kind_of_order_is_decided_in_this_method": false}, "notes_on_the_results": {"notes": ["The anisotropy is not settled, since the spins' response to spin–orbit coupling could not be solved.", "The remaining notes are on the crystal's structure and ground state.", "The magnetic order is undecided, since a rougher run with opposed spins, which are slight within the atomic spheres, ended near or below parallel spins and wasn't followed up. DFT often gives a metal weak moments that the real one lacks, so this one's may not be real."]}, "run_times": {"this_calculation": ["r²SCAN single point with force-theorem magnetic anisotropy, stopped by an error (5 atoms, 375 k-points, spin-polarised): 27 s on 16 vCPUs (AMD EPYC)."]}}